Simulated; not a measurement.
{"formula": "SrRuF6", "space_group": "P-1", "property": "effective masses", "method": {"name": "r²SCAN without spin–orbit coupling or phonons, as the bare bands' conductivity masses, averaged over each edge's carriers at 300 K", "program": "The DFT code and BoltzTraP2 26.3.1", "known_error": "We have no test on magnets or on bands as narrow as its electrons' and holes', whose masses depend strongly on the functional, and whose real carriers often hop as small polarons."}, "notes": ["A carrier's mass is the harmonic mean over directions.", "The distance to the next band is the least at one k-point, among the states within 0.1 eV of the edge.", "The moments are held in their order, which a real crystal may have lost at 300 K. Another order, even of nearly the same energy, can halve or double a heavy mass.", "Values are capped at 50 mₑ. A heavier mass is only rough, and the interpolation's noise can make it far too light.", "The remaining notes are on the crystal's structure and ground state.", "r²SCAN can choose the wrong magnetic order, or give one to a crystal that really has none."], "caution": "Some of these results are doubtful; see the notes after them.", "values": {"electron_mass_mₑ": 38, "electron_masses_by_direction_mₑ": {"at 11° from the normal to the ab plane": 21, "at 7° from b": 33, "normal to the bc plane": "over 50"}, "electron_density_of_states_mass_mₑ": 17, "effective_density_of_conduction_states_at_300_K_per_cm3": 1.7e+21, "distance_to_the_next_conduction_band_of_its_spin_eV": 0.0, "hole_mass_mₑ": 49, "hole_masses_by_direction_mₑ": {"at 18° from b": 27, "at 21° from the normal to the ab plane": 41, "normal to the bc plane": "over 50"}, "hole_density_of_states_mass_mₑ": 25, "effective_density_of_valence_states_at_300_K_per_cm3": 3.1e+21, "distance_to_the_next_valence_band_of_its_spin_eV": 0.71}, "structure": {"cell": {"a": 4.637, "b": 4.672, "c": 4.894, "alpha": 97.51, "beta": 97.85, "gamma": 98.33}, "sites": [["Sr", "1a", 0, 0, 0], ["Ru", "1h", 0.5, 0.5, 0.5], ["F", "2i", 0.1634, 0.2628, 0.573], ["F", "2i", 0.2541, 0.5612, 0.1649], ["F", "2i", 0.4369, 0.8401, 0.7456]], "relaxed_in": "r²SCAN", "starting_structure": "a calculated one, made by putting other elements into a structure from the Materials Project or the Crystallography Open Database and relaxing it with the learned potential PET-OMat"}, "ground_state": {"method": "r²SCAN", "program": "dft", "energy_above_hull_meV_per_atom": 0, "magnetic_order": "antiferromagnetic", "kind_of_order_is_decided_in_this_method": false}, "notes_on_the_results": {"notes": ["Electrons: 20.6 mₑ at 11° from the normal to the ab plane, 32.8 at 7° from b and 1500 normal to the bc plane, with a harmonic mean of 37.6. Their density-of-states mass, with all bands and valleys, is 16.8 mₑ. At the edge's own wavevector, the next band of its spin lies 0.13 eV higher. Among the states within 0.1 eV of the edge, that vertical distance falls to zero.", "Holes: 26.8 mₑ at 18° from b, 41.2 at 21° from the normal to the ab plane and 23000 normal to the bc plane, with a harmonic mean of 48.7. Their density-of-states mass, with all bands and valleys, is 24.5 mₑ. At the edge's own wavevector, the next band of its spin lies 0.73 eV lower. Among the states within 0.1 eV of the edge, that vertical distance falls to about 0.71 eV.", "The gap of these bands, 0.70 eV, is well under HSE06's, 2.57, so their edges may be other states than the real ones, or have other shapes.", "The magnetic cell is twice as large as the crystal's primitive cell. That folds the bands, so the next band can be the same one, brought from another wavevector.", "The remaining notes are on the crystal's structure and ground state.", "The crystal's relaxation began in space group R-3 with 8 atoms in the primitive cell, and didn't keep that symmetry.", "The magnetic order is undecided, since the lowest states are too close to rank with confidence.", "Without a U, the gap in r²SCAN of a compound with moments on an open d shell can be several times too narrow.", "The ground state leaves out spin–orbit coupling, which is strong on Ru, and can change or remove the moments, and with them the order and any gap."]}, "run_times": {"this_property": ["r²SCAN single point with band energies, 5 runs (16 atoms, 216 k-points, spin-polarised): from 18 s (bands at 40 k-points) to 39 s (bands at 320 k-points) on 16 vCPUs (AMD EPYC), summing to 2.5 min.", "BoltzTraP2, band interpolation and Boltzmann transport (16 atoms, 6 bands, 146 irreducible k-points): 6 s on 4 vCPUs (AMD EPYC).", "Together these used 40 vCPU-minutes."]}}